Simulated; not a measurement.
{"formula": "Ni2HfGa", "space_group": "Fm-3m", "property": "relaxed structure and ground state", "method": {"name": "r²SCAN-L", "program": "VASP 6.6.1", "in_general": "The crystal is relaxed with density functional theory in VASP, a plane-wave PAW code, using r²SCAN-L, a meta-GGA functional that takes the density's Laplacian in place of the orbitals' kinetic energy, with spin. DFT starts from a learned potential's guess (PET-MAD or PET-OMat) where that lies near the starting structure, and from the starting structure too where the guess goes far. A few collinear magnetic orders are tried wherever a moment survives, and the relaxation keeps the starting symmetry unless such an order lowers it. All this is at 0 K, for perfectly ordered crystals, without zero-point energy, spin–orbit coupling, a Hubbard U or long-range dispersion forces. VASP gives the energies, forces and stresses, and our own optimiser moves the atoms and the cell, with the stress corrected for the finite cutoff. With moments it converges badly in VASP at these settings. In our tests on 16 small magnets a tenth of its runs failed, and only four crystals had a result after four or more hours on 16 CPUs. Four elements that it doesn't take here converged in it to energies that seem too low by over 0.1 eV per atom, and a compound could do the same.", "caveats": ["In our tests this functional took one or more elements, which it isn't run on, to energies that seem too low by over 0.1 eV per atom. A compound could do the same."]}, "caution": "Some of these results are doubtful; see the notes after them.", "values": {"volume_Å3_per_atom": 13.87, "density_g_per_cm3": 10.94, "formation_energy_eV_per_atom": -0.511, "band_gap_eV": 0.0, "magnetic_order": "none"}, "structure": {"cell": {"a": 6.055}, "sites": [["Ni", "8c", 0.25, 0.25, 0.25], ["Hf", "4a", 0, 0, 0], ["Ga", "4b", 0.5, 0.5, 0.5]], "relaxed_in": "r²SCAN-L", "starting_structure": "a measured one from the Crystallography Open Database", "before_relaxation": {"space_group": "Fm-3m", "cell": {"a": 6.045}, "sites": [["Ni", "8c", 0.25, 0.25, 0.25], ["Hf", "4a", 0, 0, 0], ["Ga", "4b", 0.5, 0.5, 0.5]]}}, "measured": ["Measured at an unlisted temperature: a = 6.045 Å (Materials Letters 1, 90, 1983; COD 1523077). The relaxed volume is 0.5% larger."], "notes_on_the_results": {"notes": ["Relaxed Ni₂HfGa: space group Fm-3m, 4 atoms in the primitive cell, 13.87 Å³ per atom, 10.94 g/cm³", "Neighbours: Ni has 4 Ga at 2.62 Å, 4 Hf at 2.62 Å and 6 Ni at 3.03 Å. Hf has 8 Ni at 2.62 Å and 6 Ga at 3.03 Å. Ga has 8 Ni at 2.62 Å and 6 Hf at 3.03 Å.", "Formation energy: −0.511 eV per atom, from ferromagnetic fcc Ni (space group Fm-3m), hcp Hf (space group P6_3/mmc) and α-Ga (space group Cmce).", "Magnetism: no moments. No lower state came from starting with parallel or opposed spins. But a rougher run with a net moment of 1 μB held in the primitive cell lay 6.5 meV per atom lower, so a state with moments probably lies lower. The largest moment on an atom in the run that had moments, 0.37 μB, counts as the crystal's, although the results here are for the state without any.", "Band gap (r²SCAN-L): none, so it is a metal. The density of states at the Fermi level, averaged over about 0.1 eV, is 0.71 per eV per atom."], "on_the_method": {"caveats": ["Magnetism: no moments. No lower state came from starting with parallel or opposed spins. But a rougher run with a net moment of 1 μB held in the primitive cell lay 6.5 meV per atom lower, so a state with moments probably lies lower."]}}, "run_times": {"this_calculation": ["VASP, r²SCAN-L single point, 11 runs (light settings): from 67 s (4 atoms, 432 k-points) to 13 min (4 atoms, 432 k-points, spin-polarised) on 4 vCPUs (AMD EPYC), summing to 62 min.", "The learned potential PET-OMat, finite-difference Hessian to precondition DFT's relaxation, 2 runs (4 atoms): 9 to 10 s each on 4 vCPUs (AMD EPYC).", "VASP, r²SCAN-L relaxation (4 atoms, 7×7×7 k-mesh, 3 steps): 2.9 min on 4 vCPUs (AMD EPYC).", "VASP, r²SCAN-L relaxation (4 atoms, 2,000 k-points, 3 steps): 4.2 min on 16 vCPUs (AMD EPYC).", "VASP, r²SCAN-L single point with band energies (4 atoms, 9×9×9 k-mesh, bands at 72 k-points): 2.6 min on 4 vCPUs (AMD EPYC).", "Together these used 5.6 vCPU-hours."]}}